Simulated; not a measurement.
{"formula": "Cu2MnSnTe2S2", "space_group": "C2", "property": "band gap", "method": {"name": "HSE06, without phonons or spin–orbit coupling, but for the values that name the coupling", "program": "dft", "known_error": "In our tests on 44 magnetic insulators of 3d metals, HSE06 missed the measured gap, mostly an edge of absorption, by 0.7 eV on average, and was usually too wide."}, "notes": ["Whether the gap is direct is judged in the zone of the magnetic cell, which is twice as large as the crystal's primitive cell and folds its bands.", "HSE06 can hold up moments and open a false gap in a compound that is really a metal, as many with one d electron or a mixed valence are.", "That is with the moments along c, and is only an estimate, since a magnet's band edges may be other states in the two methods.", "The remaining notes are on the crystal's structure and ground state.", "r²SCAN can choose the wrong magnetic order, or give one to a crystal that really has none."], "values": {"band_gap_eV": 0.97, "gap_type": "direct", "least_direct_gap_eV": 0.97, "band_gap_with_spin_orbit_eV": 0.94}, "structure": {"cell": {"a": 12.873, "b": 5.808, "c": 5.839, "beta": 116.17}, "sites": [["Cu", "4c", 0.2499, 0, 0.3007], ["Mn", "2a", 0, 0.4508, 0], ["Sn", "2b", 0, 0.0262, 0.5], ["Te", "4c", 0.1405, 0.7433, 0.8964], ["S", "4c", 0.1335, 0.2531, 0.3818]], "relaxed_in": "r²SCAN", "starting_structure": "a calculated one from the Open Quantum Materials Database"}, "ground_state": {"method": "r²SCAN", "program": "dft", "energy_above_hull_meV_per_atom": 72, "band_gap_eV": 0.35, "band_gap_with_spin_orbit_eV": 0.32, "magnetic_order": "antiferromagnetic"}, "notes_on_the_results": {"notes": ["The gap with spin–orbit coupling is HSE06's, less the 0.03 eV that the coupling takes from the gap in r²SCAN on this structure.", "The coupling changes the ground state's gap by at most a third, and on average narrows its direct gaps by under a third of the least one, so the bands are taken not to be inverted by it."]}, "run_times": {"this_property": ["HSE06 single point with band energies, 2 runs (16 atoms, 25 k-points, bands at 5 k-points, spin-polarised): 66 to 67 s each on 16 vCPUs (AMD EPYC).", "PBEsol+U single point, 2 runs (16 atoms, 15 k-points, spin-polarised): 12 to 13 s each on 4 vCPUs (AMD EPYC).", "PBEsol+U search for the lowest filling of the orbitals (16 atoms, 15 k-points, spin-polarised, light settings): 29 s on 4 vCPUs (AMD EPYC).", "Together these used 39 vCPU-minutes."]}}